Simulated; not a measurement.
{"material": "amorphous SiO₂/largely crystalline HfO₂ with an oxide layer of 75% Ga and 25% Mo", "family": "dipole layers between amorphous silica and largely crystalline hafnia", "design": {"dopant": "Mo", "codopant": "Ga", "share": 75}, "added_cations_1e14_per_cm2": {"Ga": 5.44, "Mo": 1.81}, "method": "Learned potentials made this structure. NEP89 quenched the two films, and PET-MAD relaxed them, and then, with every mass set to 25 u, melted the middle of the stack at 5000 K, held it at 3200 K for 4.5 ps, cooled it to 1400 K in 9 ps and then to 100 K, and relaxed it. r²SCAN at 500 eV (PAW, Γ point, dipole correction) then relaxed it for up to 12 steps, towards 0.12 eV/Å. Atoms tagged 0 stayed where the potentials put them, and those tagged 2 moved as one body. The undoped stacks' and crystalline oxides' values were calculated beforehand in the DFT code, with the same PAW files. A threshold shift is the vacuum step of a blank, which is the same stack with a layer of HfO₂, less this stack's.", "check_against_measurements": "This method missed its check: for six elements, differences between mean shifts were 0.32 V off, where 0.25 was allowed and predicting no change gives 0.44. That supports a large change's direction, and not its size. The other quantities are unchecked. No measured shift was compared for Ga. No measured shift was compared for Mo.", "limits": "There is no silicon channel, gate metal or fixed charge, and the layer was put at the interface by hand. The potentials have no explicit long-range electrostatics. PET-MAD's energies favour large dipoles more than r²SCAN's do, so it probably exaggerates differences between layers. The slab's free faces can set its gap. The melt's height is fixed by an assumed volume for each oxide, which the added thickness mostly repeats.", "note": "This is one small glass. Its step scatters from glass to glass by 0.6 to 1.2 V, depending on the layer, so only the mean of many is a prediction. A state's shares are as the DFT code divides it among the atoms, and another division would give other shares.", "zero_of_the_shifts": "The blank only adds HfO₂ to HfO₂, which should shift nothing, yet its vacuum step lies 0.26 ± 0.05 V from that of the stack with no layer, for an unknown cause. So the zero of these shifts is unsure by about that much, and those from the blank were mostly more negative than the measured ones.", "threshold_shift_of_all_cells_V": {"mean": 0.204, "standard_error": 0.068, "cells": 126, "mean_from_the_stack_with_no_layer": 0.467}, "r2SCAN": {"vacuum_step_hafnia_less_silica_eV": -1.68, "slab_gap_eV": 1.701, "highest_filled_state_shares": {"Si": 0.0, "O": 0.94, "Hf": 0.01, "Mo": 0.0, "Ga": 0.04}, "lowest_empty_state_shares": {"Si": 0.02, "O": 0.39, "Hf": 0.01, "Mo": 0.59, "Ga": 0.0}, "threshold_shift_V": 0.053, "largest_force_left_eV_per_angstrom": 0.426, "dopants": {"Ga": {"effective_coordination_number": 4.07, "oxygen_bond_angstrom": 1.876, "share_of_its_oxygens_on_Si": 0.19, "share_of_its_oxygens_on_Hf": 0.81}, "Mo": {"effective_coordination_number": 3.85, "oxygen_bond_angstrom": 1.789, "share_of_its_oxygens_on_Si": 0.25, "share_of_its_oxygens_on_Hf": 0.25}}, "Si_O_Si_bridges": 43, "oxygens_on_one_Si": 10, "O_O_bonds": 0}, "structure_from_the_learned_potentials": {"cell_angstrom": [10.5, 10.5, 29.0], "elements": "Si Si O O Si O O Si O Si Si Si O O O O Si Si O O O O Si O O O O O Si O Si O O O O O Si O Si O Si O O O O O O O O O Si O Si Si Si Si O Si O O O O O Si Si O O O O O O Si O O O O O O Hf O O O O O Hf O O Hf O Hf O O Hf O O O Hf Hf O Hf Hf O O Hf O O O O Hf Hf O Hf Hf Hf O O O O Hf O O O O O O O Hf O Hf Hf O O Hf O O O O Hf Hf Hf O Hf O O Mo O Ga Mo O Ga O O O O O O O O Ga Ga O O O O O Ga Ga", "tags": "10011110111001011101001010100101101010011100011111101000111000010011101011221221211222222111112112122221121222212121111222111111212221212121112211111111111111111111111", "positions_angstrom": [[3.885, 3.968, 14.24], [10.06, 7.42, 6.198], [2.42, 7.739, 7.337], [3.632, 8.186, 9.651], [6.551, 3.881, 15.474], [0.553, 3.463, 9.314], [6.474, 5.8, 10.011], [6.4, 3.985, 6.745], [6.088, 0.264, 10.81], [3.628, 3.461, 11.4], [8.435, 2.424, 11.094], [7.18, 6.887, 5.892], [9.618, 8.591, 7.25], [4.652, 2.256, 11.692], [2.889, 2.609, 8.261], [2.637, 0.698, 10.491], [0.571, 3.468, 10.946], [7.795, 4.998, 9.394], [6.654, 5.325, 5.802], [0.118, 4.95, 11.418], [2.307, 5.9, 5.541], [6.117, 7.909, 5.162], [5.775, 6.563, 11.286], [0.992, 3.598, 6.735], [4.058, 4.148, 9.968], [8.722, 7.001, 5.332], [1.434, 6.803, 10.32], [6.251, 1.048, 8.309], [8.091, 9.01, 7.615], [8.062, 3.862, 10.487], [3.432, 8.661, 8.187], [2.053, 3.093, 11.406], [2.281, 2.565, 18.551], [0.709, 1.144, 8.182], [5.436, 3.46, 14.352], [4.889, 4.062, 7.314], [10.373, 6.267, 10.522], [2.571, 5.163, 8.015], [4.986, 8.916, 5.786], [2.47, 8.712, 11.905], [1.671, 0.228, 9.214], [1.7, 0.434, 13.012], [0.806, 8.001, 5.294], [0.138, 6.085, 6.959], [6.625, 2.439, 6.164], [6.864, 5.502, 15.341], [8.317, 1.335, 9.909], [9.568, 7.456, 11.294], [9.983, 2.442, 11.564], [9.205, 5.89, 9.388], [2.823, 7.526, 10.862], [2.778, 10.134, 8.18], [1.851, 10.228, 11.605], [1.266, 2.675, 8.07], [3.678, 4.028, 8.381], [6.469, 0.862, 6.684], [4.139, 6.677, 11.363], [5.902, 1.313, 12.049], [6.08, 6.049, 12.792], [7.447, 4.266, 7.944], [7.717, 10.283, 6.628], [4.834, 8.659, 7.393], [3.55, 8.438, 5.1], [7.073, 0.382, 9.545], [1.484, 5.181, 6.79], [7.299, 7.582, 7.378], [3.729, 4.439, 12.69], [7.736, 9.464, 9.114], [7.514, 5.968, 18.436], [5.354, 0.035, 5.759], [6.724, 7.958, 11.313], [2.321, 7.546, 5.722], [4.644, 8.593, 15.135], [9.54, 6.204, 16.48], [3.663, 4.316, 23.849], [6.108, 7.81, 23.897], [0.131, 9.433, 18.528], [6.428, 6.058, 22.085], [7.545, 0.81, 22.364], [6.954, 7.828, 16.396], [3.707, 6.055, 21.888], [5.056, 9.251, 18.044], [4.781, 4.084, 19.7], [8.962, 9.558, 21.888], [7.545, 4.309, 22.371], [8.916, 7.81, 23.845], [3.662, 0.811, 23.84], [2.296, 7.807, 22.366], [6.103, 0.806, 23.89], [6.389, 0.654, 17.917], [8.018, 7.815, 20.173], [10.339, 0.94, 20.047], [3.476, 9.659, 16.484], [2.041, 0.453, 16.113], [8.91, 0.812, 23.841], [2.749, 2.958, 14.698], [6.371, 4.277, 18.56], [10.21, 6.058, 23.474], [2.566, 7.805, 20.02], [2.296, 4.309, 22.371], [4.961, 9.556, 23.468], [6.427, 2.56, 22.082], [1.182, 9.559, 22.086], [6.271, 10.05, 14.954], [2.407, 4.528, 20.376], [6.107, 4.305, 23.9], [6.973, 8.356, 13.945], [8.955, 2.563, 21.888], [4.959, 6.057, 23.476], [2.293, 0.81, 22.369], [3.706, 2.566, 21.89], [3.777, 6.039, 19.766], [7.548, 7.808, 22.37], [1.128, 0.812, 18.469], [1.177, 6.058, 22.079], [2.564, 0.753, 20.303], [5.059, 0.505, 16.314], [8.682, 9.731, 12.462], [8.964, 2.432, 19.638], [8.914, 4.316, 23.846], [3.709, 9.556, 21.884], [1.176, 2.559, 22.079], [2.598, 9.821, 18.329], [0.09, 6.876, 19.131], [9.894, 1.787, 17.734], [7.787, 4.194, 20.244], [5.677, 6.832, 14.56], [5.138, 7.733, 20.082], [10.209, 9.558, 23.475], [9.074, 5.928, 19.767], [0.858, 7.806, 23.896], [0.852, 0.81, 23.898], [4.958, 2.559, 23.475], [7.8, 0.772, 20.252], [0.857, 4.306, 23.896], [10.168, 4.149, 19.312], [3.666, 7.809, 23.839], [3.959, 9.61, 19.794], [10.207, 2.559, 23.473], [6.478, 7.774, 18.527], [10.321, 1.795, 14.745], [9.054, 9.691, 19.79], [6.432, 9.557, 22.077], [8.956, 6.06, 21.888], [8.667, 7.355, 15.593], [5.665, 0.494, 13.407], [1.557, 1.468, 14.572], [8.243, 8.12, 12.389], [2.436, 5.499, 18.113], [1.365, 7.994, 18.455], [3.927, 5.528, 15.073], [4.932, 1.013, 19.368], [9.523, 8.793, 15.809], [7.312, 2.45, 18.372], [5.666, 3.731, 16.837], [2.471, 7.789, 16.854], [9.011, 7.009, 13.744], [7.609, 0.525, 16.114], [3.404, 6.178, 16.739], [1.425, 4.169, 18.868], [7.324, 2.102, 12.221], [7.954, 3.176, 15.527], [4.913, 6.268, 17.954], [7.57, 9.568, 18.401], [0.755, 9.868, 10.308], [3.714, 2.398, 19.902], [9.073, 1.807, 15.984]]}, "structure_after_r2SCAN": {"cell_angstrom": [10.5, 10.5, 29.0], "elements": "Si Si O O Si O O Si O Si Si Si O O O O Si Si O O O O Si O O O O O Si O Si O O O O O Si O Si O Si O O O O O O O O O Si O Si Si Si Si O Si O O O O O Si Si O O O O O O Si O O O O O O Hf O O O O O Hf O O Hf O Hf O O Hf O O O Hf Hf O Hf Hf O O Hf O O O O Hf Hf O Hf Hf Hf O O O O Hf O O O O O O O Hf O Hf Hf O O Hf O O O O Hf Hf Hf O Hf O O Mo O Ga Mo O Ga O O O O O O O O Ga Ga O O O O O Ga Ga", "tags": "10011110111001011101001010100101101010011100011111101000111000010011101011221221211222222111112112122221121222212121111222111111212221212121112211111111111111111111111", "positions_angstrom": [[3.773, 3.495, 14.21], [10.06, 7.42, 6.198], [2.42, 7.739, 7.337], [3.628, 8.125, 9.635], [6.459, 3.25, 15.375], [0.512, 3.445, 9.304], [6.436, 5.804, 9.956], [6.4, 3.985, 6.745], [6.095, 0.148, 10.795], [3.604, 3.313, 11.368], [8.363, 2.408, 11.116], [7.18, 6.887, 5.892], [9.618, 8.591, 7.25], [4.592, 2.065, 11.646], [2.889, 2.609, 8.261], [2.499, 0.614, 10.493], [0.533, 3.416, 10.938], [7.77, 4.984, 9.403], [6.654, 5.325, 5.802], [0.12, 4.9, 11.439], [2.307, 5.9, 5.541], [6.117, 7.909, 5.162], [5.762, 6.447, 11.307], [0.992, 3.598, 6.735], [4.061, 4.086, 9.981], [8.722, 7.001, 5.332], [1.426, 6.738, 10.313], [6.251, 1.048, 8.309], [8.091, 9.01, 7.615], [7.973, 3.851, 10.521], [3.432, 8.661, 8.187], [2.019, 3.004, 11.34], [2.008, 1.718, 18.658], [0.709, 1.144, 8.182], [5.284, 2.88, 14.29], [4.889, 4.062, 7.314], [10.366, 6.227, 10.563], [2.571, 5.163, 8.015], [4.986, 8.916, 5.786], [2.402, 8.648, 11.869], [1.615, 0.17, 9.167], [1.204, 0.287, 12.825], [0.806, 8.001, 5.294], [0.138, 6.085, 6.959], [6.625, 2.439, 6.164], [6.862, 4.81, 15.078], [8.285, 1.334, 9.917], [9.594, 7.39, 11.42], [9.914, 2.437, 11.582], [9.185, 5.868, 9.44], [2.814, 7.463, 10.847], [2.778, 10.134, 8.18], [1.664, 10.083, 11.5], [1.266, 2.675, 8.07], [3.678, 4.028, 8.381], [6.469, 0.862, 6.684], [4.123, 6.628, 11.396], [5.862, 1.152, 12.061], [6.03, 5.728, 12.723], [7.447, 4.266, 7.944], [7.717, 10.283, 6.628], [4.834, 8.659, 7.393], [3.55, 8.438, 5.1], [7.068, 0.356, 9.538], [1.484, 5.181, 6.79], [7.299, 7.582, 7.378], [3.684, 4.193, 12.736], [7.745, 9.448, 9.113], [7.288, 5.105, 18.505], [5.354, 0.035, 5.759], [6.744, 7.803, 11.51], [2.321, 7.546, 5.722], [4.544, 7.991, 15.075], [9.312, 5.31, 16.418], [3.39, 3.44, 23.912], [5.835, 6.934, 23.96], [-0.026, 8.558, 18.754], [6.155, 5.182, 22.148], [7.272, -0.065, 22.428], [6.724, 6.88, 16.477], [3.434, 5.179, 21.952], [4.864, 8.439, 18.123], [4.496, 3.22, 19.694], [8.689, 8.682, 21.951], [7.272, 3.434, 22.434], [8.643, 6.935, 23.909], [3.389, -0.065, 23.903], [2.023, 6.932, 22.43], [5.83, -0.07, 23.953], [6.176, -0.236, 18.012], [7.769, 6.945, 20.248], [10.034, 0.067, 20.254], [3.281, 8.909, 16.417], [2.165, -0.4, 15.509], [8.636, -0.063, 23.904], [2.604, 2.499, 14.593], [6.119, 3.439, 18.582], [9.937, 5.182, 23.537], [2.291, 6.98, 19.993], [2.023, 3.434, 22.434], [4.688, 8.68, 23.532], [6.154, 1.685, 22.146], [0.909, 8.683, 22.15], [6.048, 9.593, 14.877], [2.122, 3.709, 20.429], [5.834, 3.43, 23.964], [6.912, 7.858, 14.146], [8.682, 1.688, 21.952], [4.686, 5.181, 23.54], [2.02, -0.066, 22.432], [3.433, 1.69, 21.953], [3.513, 5.198, 19.821], [7.275, 6.932, 22.434], [0.843, -0.029, 18.746], [0.904, 5.182, 22.143], [2.277, -0.138, 20.384], [4.876, -0.219, 16.412], [8.607, 9.473, 12.933], [8.661, 1.569, 19.727], [8.641, 3.44, 23.91], [3.436, 8.68, 21.947], [0.903, 1.683, 22.142], [2.397, 9.197, 18.243], [-0.182, 5.946, 19.097], [9.58, 0.874, 17.93], [7.516, 3.332, 20.31], [5.598, 6.252, 14.574], [4.87, 6.894, 20.152], [9.936, 8.682, 23.539], [8.815, 5.04, 19.831], [0.585, 6.93, 23.96], [0.579, -0.066, 23.961], [4.685, 1.683, 23.539], [7.496, -0.112, 20.284], [0.584, 3.43, 23.96], [9.907, 3.263, 19.395], [3.392, 6.933, 23.902], [3.672, 8.752, 19.796], [9.934, 1.683, 23.537], [6.238, 6.923, 18.586], [10.369, 1.356, 15.243], [8.789, 8.81, 19.873], [6.159, 8.681, 22.14], [8.682, 5.185, 21.951], [8.494, 6.607, 15.703], [5.633, 0.213, 13.357], [1.451, 0.986, 14.51], [8.259, 7.865, 12.61], [2.207, 4.658, 18.132], [1.087, 7.076, 18.451], [3.868, 4.955, 15.15], [4.67, 0.16, 19.458], [9.335, 7.973, 16.253], [7.006, 1.616, 18.42], [5.595, 3.206, 16.756], [2.261, 7.011, 16.919], [9.001, 6.643, 13.837], [7.421, -0.242, 16.182], [3.215, 5.414, 16.809], [1.163, 3.348, 18.904], [7.249, 2.012, 12.227], [7.73, 2.336, 15.463], [4.662, 5.461, 18.057], [7.387, 8.676, 18.428], [0.681, 9.71, 10.145], [3.479, 1.553, 19.956], [8.86, 1.06, 16.114]]}, "run_times": ["melt and quench of 2 cells with the learned potential PET-MAD, 64 runs (167 atoms): 2,276 to 6,122 s each on 4 vCPUs (AMD EPYC, Intel Xeon).", "r²SCAN relaxation, 128 runs (167 atoms): 87 to 890 s each on 16 vCPUs (AMD EPYC, Intel Xeon).", "HSE06 single point, 4 runs (167 atoms): 673 to 1,024 s each on 16 vCPUs (AMD EPYC, Intel Xeon)."]}